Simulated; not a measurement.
{"formula": "NaMn2InBr6", "space_group": "C2/c", "property": "electric field gradients and quadrupole couplings", "method": {"name": "r²SCAN+U+rVV10 (U = 1.7 eV on Mn)", "program": "dft", "known_error": "In our tests on 74 crystals, none a known magnet or with a U, 83 quadrupole couplings lay typically 10% from the measured ones, but small ones can be far off, and in four salts with nearly degenerate d orbitals Fe's Mössbauer splittings were mostly 1.6 to 3 times too large."}, "notes": ["The gradients are for atoms at rest. Vzz is the tensor's principal value of largest size. A coupling is the size of eQVzz/h, for the isotope's tabulated quadrupole moment Q (Stone, IAEA, INDC(NDS)-0833, 2021). A site's number counts its element's sites in the structure's order.", "Spin–orbit coupling is left out, which can move the gradients at and beside In. In our tests it moved some heavy elements' by next to nothing, and Bi's in Bi₂Se₃ by over half.", "The gradients are those of the magnetic state, whose order, uneven filling of the orbitals or slight distortion can give a site a gradient or an asymmetry that the structure's symmetry forbids. Where it makes a site's atoms differ, the largest is given. An NQR line leaves out the hyperfine field of that order, which would split it.", "The remaining notes are on the crystal's structure and ground state.", "In our tests on five chlorides and bromides, the gap in r²SCAN with a U was up to 1.5 eV too narrow.", "r²SCAN+U+rVV10 can choose the wrong magnetic order, or give one to a crystal that really has none."], "caution": "Some of these results are doubtful; see the notes after them.", "structure": {"cell": {"a": 13.818, "b": 13.41, "c": 7.172, "beta": 97.9}, "sites": [["Na", "4e", 0, 0.224, 0.25], ["Mn", "8f", 0.1897, 0.0895, 0.7943], ["In", "4e", 0, 0.5898, 0.25], ["Br", "8f", 0.1193, 0.2341, 0.6112], ["Br", "8f", 0.1297, 0.3897, 0.1573], ["Br", "8f", 0.1348, 0.0722, 0.1199]], "relaxed_in": "r²SCAN+U+rVV10 (U = 1.7 eV on Mn)", "starting_structure": "a calculated one from the Alexandria database"}, "values": {"sites": {"Na": {"Vzz_1e21_V_per_m2": -0.57, "asymmetry": 0.09, "isotope": "23Na", "quadrupole_coupling_size_MHz": 1.44, "highest_NQR_line_MHz": 0.72}, "Mn": {"Vzz_1e21_V_per_m2": 2.38, "asymmetry": 0.64, "isotope": "55Mn", "quadrupole_coupling_size_MHz": 19.0, "highest_NQR_line_MHz": 5.33}, "In": {"Vzz_1e21_V_per_m2": -2.15, "asymmetry": 0.89, "isotope": "115In", "quadrupole_coupling_size_MHz": 40.1, "highest_NQR_line_MHz": 6.24}, "Br1": {"Vzz_1e21_V_per_m2": 17.5, "asymmetry": 0.49, "Vzz_axis": "towards a neighbouring Mn", "isotope": "79Br", "quadrupole_coupling_size_MHz": 131, "highest_NQR_line_MHz": 68.0}, "Br2": {"Vzz_1e21_V_per_m2": 15.4, "asymmetry": 0.06, "Vzz_axis": "towards a neighbouring Mn", "isotope": "79Br", "quadrupole_coupling_size_MHz": 115, "highest_NQR_line_MHz": 57.5}, "Br3": {"Vzz_1e21_V_per_m2": -17.7, "asymmetry": 0.75, "Vzz_axis": "at 88° to its shortest bond (to Mn)", "isotope": "79Br", "quadrupole_coupling_size_MHz": 132, "highest_NQR_line_MHz": 72.1}}}, "ground_state": {"method": "r²SCAN+U+rVV10", "program": "dft", "energy_above_hull_meV_per_atom": 95, "magnetic_order": "antiferromagnetic"}, "notes_on_the_results": {"notes": ["By Löwdin's projections, Br1's p orbital along the axis of Vzz holds 1.77 electrons, and the two across it 1.91 each on average; Br2's p orbital along the axis of Vzz holds 1.78 electrons, and the two across it 1.88 each on average; Br3's p orbital along the axis of Vzz holds 1.96 electrons, and the two across it 1.84 each on average. These counts move charge from anions to cations, so they compare only between sites with like neighbours, and to about 0.03 electron. In our tests an imbalance of under 0.2 electron followed the gradient poorly.", "Where the asymmetry is near 1, Vzz's sign and axis say little."]}, "run_times": {"this_property": ["r²SCAN+U+rVV10 single point with electric field gradients (40 atoms, 32 k-points, spin-polarised): 56 s on 16 vCPUs (AMD EPYC).", "r²SCAN+U+rVV10 single point (40 atoms, 32 k-points, spin-polarised): 2.9 min on 16 vCPUs (Intel Xeon).", "Together these used 62 vCPU-minutes."]}}